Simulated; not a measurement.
{"formula": "CaAl2O4", "space_group": "P2_1/m", "property": "point defect", "of": {"defect": "La on Ca's site"}, "method": {"name": "r²SCAN supercell at one k-point, searched from several starting structures in PBEsol, corrected for its size, and set against HSE06's band edges", "program": "VASP 6.6.1, with our DFT code for the band edges and the permittivity, and pydefect 0.10.1 for the correction", "known_error": "Twenty donors' levels were 0.15 eV from measured ones on average, but the seven deeper than 0.1 eV were 0.4 off and the worst 1.4; formation energies were 0.5 eV off for Schottky and Frenkel pairs, nearly all in halides, and a like calculation of neutral oxygen vacancies was 0.8 eV off."}, "notes": ["Charges from +1 to −3 were calculated, in a supercell of 112 atoms whose images lie 11.0 Å apart. There, at one mean-value k-point, away from Γ, VASP relaxed 17 defect structures with PBEsol, and then, with r²SCAN, the best at each charge that the defect held. A relaxation stops, often at its first step in the second functional, once it is predicted to gain under 4 meV more in the first or 8 meV in the second, and that gain is counted. One that runs out of steps may have up to 50 meV left. The size correction (after Kumagai and Oba) uses a static permittivity of 8.9 to 10.4 by axis.", "Where La has a partly filled d or f shell, its levels are less sure, since r²SCAN misplaces such a shell.", "The remaining notes are on the crystal's structure and ground state.", "The gap in r²SCAN is typically 20 to 30% too narrow, by our tests."], "caution": "Some of these results are doubtful; see the notes after them.", "structure": {"cell": {"a": 5.559, "b": 3.762, "c": 7.052, "beta": 101.4}, "sites": [["Ca", "2e", 0.2312, 0.25, 0.4282], ["Al", "2e", 0.3464, 0.25, 0.8712], ["Al", "2e", 0.8442, 0.25, 0.8877], ["O", "2e", 0.0424, 0.25, 0.6969], ["O", "2e", 0.1433, 0.25, 0.0746], ["O", "2e", 0.5568, 0.25, 0.6934], ["O", "2e", 0.6421, 0.25, 0.0715]], "relaxed_in": "r²SCAN", "starting_structure": "a calculated one from the Materials Project"}, "values": {"host_band_gap_eV": 6.88, "stable_charges": [1, 0], "further_charges_may_be_stable": true, "transition_levels": [{"charges": "+1/0", "above_valence_band_eV": null, "below_conduction_band_eV": null}], "formation_energy_with_fermi_level_at_valence_band_top_eV": {"+1": -3.4, "0": null}, "formation_energy_with_fermi_level_in_mid_gap_eV": 0.04, "growth_for_these_energies": {"favours_the_defect": "most", "chemical_potentials_from_elements_at_0_K_eV": {"La": -1.64, "Ca": -1.29}, "in_equilibrium_with": ["solid LaAl₃ from the Materials Project", "solid Al₂O₃ from the Materials Project", "solid LaAlO₃ from the Materials Project"]}, "unpaired_electrons": {"+1": 0, "0": 1}}, "ground_state": {"method": "r²SCAN", "program": "our DFT code", "energy_above_hull_meV_per_atom": 0, "magnetic_order": "none"}, "notes_on_the_results": {"notes": ["Aligned by the mean electrostatic potential, HSE06's valence-band top lies 0.81 eV below r²SCAN's, and its conduction-band bottom 0.36 eV above r²SCAN's, whose gap is 5.71 eV with the supercell's settings. Unless it is said below, a deep level stays put while those edges move, so its depth changes by that edge's shift.", "At a charge of +1, it has 7 O at 2.35 to 2.49 Å, where Ca had 7 O at 2.33 to 2.47 Å. At a charge of 0, with one unpaired electron and 53% of the atoms' spin on one La, it has 7 O at 2.37 to 2.58 Å, where Ca had 7 O at 2.33 to 2.47 Å. At a charge of −1, with two unpaired electrons and 49% of the atoms' spin on one La, it has 7 O at 2.46 to 2.57 Å and 2 Al at 2.95 Å, where Ca had 7 O at 2.33 to 2.47 Å and 2 Al at 2.88 Å. At a charge of −2, with one unpaired electron and 60% of the atoms' spin on one La and two Ca, it has 7 O at 2.46 to 2.61 Å and 2 Al at 2.98 Å, where Ca had 7 O at 2.33 to 2.47 Å and 2 Al at 2.88 Å.", "The following capture's numbers are only for information, and aren't settled, since the energy of one of its two charges isn't. At a charge of 0 the defect can capture a hole from the valence-band top, which frees 5.76 eV. The atoms then move, by 2.2 amu^½ Å in mass-weighted distance, and give 1.06 eV to phonons, so the emission peaks at 4.69 eV. Of that relaxation, 0.41 eV is the correction for the cell's size, mostly for the ions' polarisation beyond it. The motion and its forces are only those within the cell. By the forces that set off that motion, the phonons' mean energy is 64 meV, and so the Huang–Rhys factor is 17. That makes the band 0.62 eV wide at half its height in the cold, and 0.67 eV at 300 K. The two states' parabolas cross 5.2 eV up, which is the classical barrier to capture without light. Any error in HSE06's gap passes into these energies.", "At a charge of 0 the electron settles on La, whose empty 4f levels r²SCAN puts too low, so that charge's energy and levels aren't settled. At a charge of −1 the electron settles on La, whose empty 4f levels r²SCAN puts too low, so that charge's energy and levels aren't settled. Whether a charge more negative than 0 is stable isn't known, since that turns on an energy that this method can't give.", "These numbers aren't settled, and are only for information. With the Fermi level at the valence-band top, the formation energy came out at 2.36 eV at a charge of 0, 8.77 eV at −1, 15.44 eV at −2 and 23.20 eV at −3. Counted from the valence-band top, the runs put the level (+1/0) at 5.76 eV, the level (0/−1) at 6.41 eV and the level (−1/−2) at 6.67 eV.", "O₂ is taken as no richer than at 1000 K and 1 bar, and all else is at 0 K. With the Fermi level less than 3.40 eV above the valence-band top its energy is below zero, so it would form until it had pushed the Fermi level back.", "Each charge's spin was chosen in PBEsol, at a k-point that splits degenerate levels, so a higher one may be the true one. This La has its usual valence at a charge of +1, so at −2 the last electrons may be trapped on the host's atoms beside it. Only the nearest neighbours are listed, so longer bonds may be left out. HSE06 often makes so wide a gap too narrow, by a few tenths of an eV or, in the widest, by over 2 eV, so levels may lie further from one edge or both than is given, and one just inside the true gap may be missed. The edges' error also passes into the formation energies of charged states, and of those with a shallow or localised carrier."]}, "run_times": {"this_property": ["Our DFT code, r²SCAN single point (14 atoms, 60 k-points): 4 s on 4 vCPUs (AMD EPYC).", "Our DFT code, HSE06 single point with band energies (14 atoms, 36 k-points, bands at 4 k-points): 27 s on 16 vCPUs (AMD EPYC).", "Our DFT code, r²SCAN single point with band energies (14 atoms, 128 k-points, bands at 4 k-points): 10 s on 4 vCPUs (AMD EPYC).", "Our DFT code, r²SCAN DFPT Γ-point phonons, permittivity and Born charges with their ground state (14 atoms, 60 k-points, further k-points of its own for the field's response): 17 s on 16 vCPUs (AMD EPYC).", "pydefect, finite-size charge corrections, 21 runs: 1 to 3 s each on 4 vCPUs (AMD EPYC), summing to 45 s.", "Its runs, timed or not, include those on the perfect crystal, and any on an element, but not those behind its hull of competing phases."]}}